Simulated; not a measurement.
{"formula": "C13H9F2NO", "space_group": "P-1", "property": "effective masses", "method": {"name": "r²SCAN+rVV10 without spin–orbit coupling or phonons, as the bare bands' conductivity masses, averaged over each edge's carriers at 300 K", "program": "The DFT code and BoltzTraP2 26.3.1"}, "notes": ["A carrier's mass is the harmonic mean over directions.", "The distance to the next band is the least at one k-point, among the states within 0.1 eV of the edge.", "A density-of-states mass gives the effective density of states at 300 K, and can lie under the conductivity mass where a band isn't parabolic.", "Values are capped at 50 mₑ. A heavier mass is only rough, and the interpolation's noise can make it far too light.", "Coordinates of k are in the reciprocal axes of the conventional cell.", "The remaining notes are on the crystal's structure and ground state.", "In a crystal of molecules, the gap in r²SCAN+rVV10 was typically 35 to 45% narrower than by G₀W₀ in our tests."], "structure": {"cell": {"a": 5.408, "b": 7.295, "c": 12.86, "alpha": 107.83, "beta": 99.84, "gamma": 89.9}, "sites": [["C", "2i", 0.028, 0.2226, 0.1334], ["C", "2i", 0.0782, 0.6871, 0.6862], ["C", "2i", 0.1377, 0.6952, 0.7969], ["C", "2i", 0.1448, 0.2402, 0.3536], ["C", "2i", 0.2118, 0.1849, 0.6796], ["C", "2i", 0.2234, 0.1901, 0.7892], ["C", "2i", 0.249, 0.1481, 0.1702], ["C", "2i", 0.3081, 0.1569, 0.2811], ["C", "2i", 0.3631, 0.6451, 0.1626], ["C", "2i", 0.376, 0.6543, 0.2726], ["C", "2i", 0.4125, 0.2617, 0.6478], ["C", "2i", 0.4185, 0.2547, 0.5315], ["C", "2i", 0.4358, 0.2755, 0.8656], ["H", "2i", 0.0468, 0.1163, 0.6191], ["H", "2i", 0.0355, 0.2671, 0.5026], ["H", "2i", 0.0726, 0.1278, 0.8153], ["H", "2i", 0.2079, 0.6279, 0.6304], ["H", "2i", 0.2019, 0.5787, 0.0996], ["H", "2i", 0.2222, 0.5944, 0.298], ["H", "2i", 0.3091, 0.6381, 0.8284], ["H", "2i", 0.3718, 0.0828, 0.1124], ["H", "2i", 0.4789, 0.0979, 0.3108], ["O", "2i", 0.3805, 0.7421, 0.5013], ["N", "2i", 0.1896, 0.247, 0.4658], ["F", "2i", 0.0276, 0.7845, 0.9744], ["F", "2i", 0.448, 0.2804, 0.9719]], "relaxed_in": "r²SCAN+rVV10", "starting_structure": "a measured one from the Crystallography Open Database"}, "values": {"electron_mass_mₑ": 10, "electron_masses_by_direction_mₑ": {"along a": 4.2, "at 2° from b": 27, "at 2° from the normal to the ab plane": "over 50"}, "electron_density_of_states_mass_mₑ": 11, "effective_density_of_conduction_states_at_300_K_per_cm3": 9.4e+20, "conduction_bottom_at": "zone-boundary point k = (0.5, 0.5, −0.5)", "distance_to_the_next_conduction_band_eV": 0.0, "hole_mass_mₑ": 7.7, "hole_masses_by_direction_mₑ": {"at 17° from [111]": 4.6, "at 30° from [10−1]": 7.2, "at 12° from b": 30}, "hole_density_of_states_mass_mₑ": 6.5, "effective_density_of_valence_states_at_300_K_per_cm3": 4.2e+20, "valence_top_at": "zone-boundary point k = (0, 0, 0.5)", "distance_to_the_next_valence_band_eV": 0.0}, "ground_state": {"method": "r²SCAN+rVV10", "program": "dft", "energy_above_hull_meV_per_atom": 257, "magnetic_order": "none"}, "notes_on_the_results": {"notes": ["Electrons, whose edge lies at the zone-boundary point k = (0.5, 0.5, −0.5): 4.17 mₑ along a, 26.6 at 2° from b and 110 at 2° from the normal to the ab plane, with a harmonic mean of 10.5. Their density-of-states mass, with all bands and valleys, is 11.2 mₑ. At the edge's own wavevector, the next band lies 0.03 eV higher. Among the states within 0.1 eV of the edge, that vertical distance falls to zero.", "The remaining notes are on the crystal's structure and ground state.", "Its volume ends 8% smaller than in the measured structure from which it began. The calculation leaves out thermal and zero-point expansion."], "on_the_method": {"known_error": "We have no test on crystals of molecules or on bands as narrow as its electrons' and holes', whose masses depend strongly on the functional, and whose real carriers often hop as small polarons."}}, "run_times": {"this_property": ["r²SCAN+rVV10 single point with band energies, 5 runs (52 atoms, 24 k-points): from 14 s (bands at 61 k-points) to 39 s (bands at 320 k-points) on 16 vCPUs (AMD EPYC), summing to 2.3 min.", "BoltzTraP2, band interpolation and Boltzmann transport (52 atoms, 6 bands, 586 irreducible k-points): 5 s on 4 vCPUs (AMD EPYC).", "Together these used 38 vCPU-minutes."]}}